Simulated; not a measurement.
{"material": "RuAl(110) on V₂C(111) (ζ-Fe₂N structure)", "family": "metal films on ceramics with which they would react", "design": {"metal": "RuAl(110)", "substrate": "V2C(111)"}, "interface": "RuAl(110) on V₂C(111) (ζ-Fe₂N structure)", "metal_structure": "caesium chloride", "model": "A clean film on a clean face, at 0 K. It is strained to a common cell with at least six of its atoms to a layer, and never to a smaller one or a multiple of that, even where the two lattices match, so it usually meets the face at many different sites. The work of adhesion is the work to part them, or twice the metal's surface energy if that is less. The contact angle follows from it by the Young–Dupré equation.", "method": "r²SCAN+rVV10 with PAW at 450 eV, in the DFT code. The learned potential PET-MAD searched for the face's reconstruction and the film's placing, and DFT relaxed the lowest that it found, with the ceramic's lower half held and the film's outer layers rigid. There is no dipole correction. Each material's crystal and surface energy, and an insulator's band edges, were calculated once beforehand, and aren't among this design's timed runs.", "check_against_measurements": {"summary": "This method failed its check. On 45 pairs that would react, changes in the work of adhesion were 1.3 J/m² from those of liquid drops, mostly read at second hand, where 0.45 was allowed and predicting none gives 0.94. Under half of the large changes had the right sign. The drops' works were divided by 0.78, for temperature. A real drop lies on the products of its reaction, while this film lies on the unreacted crystal. The angle was not scored, and the height and any barrier are unchecked.", "properties": {}}, "warnings": ["The film is perfectly ordered, and none of its elements is let gather at a face. Its contact angle is only formal."], "work_of_adhesion_J_per_m2": 3.99, "work_to_part_J_per_m2": 3.99, "work_to_part_before_sides_relax_J_per_m2": 4.75, "work_to_part_by_PET_MAD_J_per_m2": 3.48, "given_back_as_sides_relax_J_per_m2": {"film": 0.53, "ceramic": 0.23}, "contact_angle_degrees": 62, "metal_surface_energy_J_per_m2": 2.7, "ceramic_surface_energy_mean_of_both_faces_J_per_m2": 3.33, "first_layer_above_highest_ceramic_atom_angstrom": 1.55, "first_layer_to_nearest_ceramic_atom": {"Al–V": {"least_angstrom": 2.4, "mean_angstrom": 2.64, "film_atoms": 7, "film_atoms_near_the_least": 5, "near_means_within_angstrom": 0.35}, "Al–C": {"least_angstrom": 2.21, "mean_angstrom": 3.02, "film_atoms": 7, "film_atoms_near_the_least": 2, "near_means_within_angstrom": 0.35}, "Ru–V": {"least_angstrom": 2.23, "mean_angstrom": 2.47, "film_atoms": 7, "film_atoms_near_the_least": 5, "near_means_within_angstrom": 0.35}, "Ru–C": {"least_angstrom": 2.07, "mean_angstrom": 2.86, "film_atoms": 7, "film_atoms_near_the_least": 2, "near_means_within_angstrom": 0.35}}, "in_the_top_angstrom_of_a_cell_of_the_bare_face": "3 V and 2 C", "area_angstrom2": 89.2, "film_principal_strains": [0.0396, -0.0222], "angle_as_laid_between_film_shortest_in_plane_bond_and_face_shortest_repeat_degrees": 21.1, "k_mesh": [4, 2, 1], "crystals": ["V₂C is indexed in Pbcn, with a = 4.503 Å, b = 5.727 Å, c = 4.994 Å, as DFT relaxed it. It started from the Crystallography Open Database's entry 1533881, which PET-MAD relaxed first.", "RuAl is indexed in Pm-3m, with a = 2.977 Å, as DFT relaxed it. It started from the Crystallography Open Database's entry 1527371, which PET-MAD relaxed first."], "structure_relaxed_by_PET_MAD": {"cell_angstrom": [[-3.016, 6.632, 0.0], [-10.433, -6.632, 0.0], [0.0, 0.0, 27.015]], "elements": ["V", "V", "V", "V", "V", "V", "C", "C", "C", "C", "V", "V", "V", "V", "C", "C", "C", "C", "V", "V", "V", "V", "V", "V", "V", "V", "V", "V", "V", "V", "C", "C", "C", "C", "V", "V", "V", "V", "C", "C", "C", "C", "V", "V", "V", "V", "V", "V", "V", "V", "V", "V", "V", "V", "C", "C", "C", "C", "V", "V", "V", "V", "C", "C", "C", "C", "V", "V", "V", "V", "V", "V", "Al", "Al", "Al", "Al", "Al", "Al", "Al", "Ru", "Ru", "Ru", "Ru", "Ru", "Ru", "Ru", "Al", "Al", "Al", "Al", "Al", "Al", "Al", "Ru", "Ru", "Ru", "Ru", "Ru", "Ru", "Ru", "Al", "Al", "Al", "Al", "Al", "Al", "Al", "Ru", "Ru", "Ru", "Ru", "Ru", "Ru", "Ru", "Al", "Al", "Al", "Al", "Al", "Al", "Al", "Ru", "Ru", "Ru", "Ru", "Ru", "Ru", "Ru"], "positions_angstrom": [[-4.177, 0.775, 5.5], [-10.901, 0.775, 5.5], [-1.457, 0.414, 6.039], [-8.181, 0.414, 6.039], [-6.08, -1.429, 6.28], [-2.371, 5.203, 6.28], [-4.323, 5.074, 6.149], [-8.032, -1.559, 6.149], [-2.794, 1.931, 6.113], [-9.519, 1.931, 6.113], [-3.232, -1.666, 6.545], [-9.956, -1.666, 6.545], [-4.214, 3.2, 6.836], [-7.922, -3.432, 6.836], [-6.199, 3.021, 6.844], [-9.908, -3.612, 6.844], [-4.649, -0.273, 6.992], [-11.374, -0.273, 6.992], [-1.425, 2.971, 7.198], [-8.149, 2.971, 7.198], [-6.093, 1.109, 7.429], [-9.802, -5.524, 7.429], [-3.256, 0.838, 7.928], [-9.98, 0.838, 7.928], [-4.218, 5.711, 8.219], [-7.927, -0.921, 8.219], [-5.074, -1.198, 8.692], [-11.799, -1.198, 8.692], [-6.013, 3.531, 8.929], [-9.722, -3.101, 8.929], [-7.998, 3.458, 9.151], [-11.707, -3.174, 9.151], [-6.491, 0.142, 9.151], [-13.215, 0.142, 9.151], [-3.259, 3.301, 9.323], [-6.968, -3.331, 9.323], [-1.155, 1.537, 9.71], [-7.883, 1.533, 9.718], [-4.625, 4.685, 9.857], [-8.341, -1.958, 9.891], [-3.132, 1.373, 9.882], [-9.855, 1.372, 9.918], [-5.106, 1.267, 10.125], [-8.813, -5.358, 10.134], [-3.029, -0.604, 10.295], [-9.76, -0.613, 10.342], [-3.221, 5.78, 10.808], [-6.935, -0.85, 10.831], [-4.883, -2.608, 11.086], [-11.634, -2.624, 11.106], [-5.056, 3.713, 11.531], [-8.769, -2.922, 11.602], [-3.027, 1.822, 11.852], [-9.746, 1.819, 11.92], [-3.466, -1.509, 11.954], [-10.226, -1.509, 11.998], [-4.968, 1.766, 12.136], [-8.698, -4.869, 12.153], [-6.914, 1.602, 12.377], [-10.632, -5.039, 12.387], [-4.854, -0.176, 12.69], [-11.635, -0.175, 12.766], [-1.684, 2.924, 12.846], [-8.34, 2.96, 12.781], [-3.186, 6.313, 12.809], [-6.831, -0.315, 12.87], [-2.12, -0.384, 12.942], [-8.81, -0.436, 12.93], [-3.087, 4.352, 13.083], [-6.678, -2.301, 13.151], [-6.743, 3.982, 13.514], [-10.652, -2.554, 13.545], [-23.498, -3.964, 15.421], [-18.734, -1.781, 15.348], [-22.944, -0.869, 15.365], [-13.777, 0.009, 15.04], [-17.925, 0.994, 15.193], [-19.274, -4.613, 14.873], [-14.488, -2.832, 15.363], [-21.593, -5.632, 14.916], [-16.848, -3.881, 15.359], [-21.284, -2.776, 15.069], [-11.972, -1.78, 15.235], [-16.249, -0.919, 15.173], [-20.415, 0.1, 14.909], [-15.5, 2.046, 14.722], [-21.438, -4.234, 17.299], [-16.553, -2.332, 17.364], [-20.82, -1.384, 17.259], [-22.02, -7.026, 17.312], [-15.903, 0.519, 17.282], [-17.175, -5.246, 17.384], [-15.283, 3.307, 17.281], [-13.465, 1.371, 17.309], [-19.021, -3.313, 17.255], [-23.294, -2.347, 17.351], [-14.1, -1.372, 17.313], [-18.36, -0.416, 17.325], [-19.59, -6.08, 17.274], [-17.697, 2.374, 17.321], [-23.576, -3.77, 19.41], [-18.674, -1.876, 19.41], [-22.947, -0.928, 19.41], [-13.772, 0.019, 19.41], [-18.045, 0.967, 19.41], [-19.303, -4.718, 19.41], [-14.4, -2.823, 19.41], [-21.754, -5.665, 19.41], [-16.852, -3.77, 19.41], [-21.125, -2.823, 19.41], [-11.949, -1.876, 19.41], [-16.223, -0.928, 19.41], [-20.496, 0.019, 19.41], [-15.594, 1.914, 19.41], [-21.439, -4.244, 21.515], [-16.537, -2.349, 21.515], [-20.81, -1.402, 21.515], [-22.068, -7.087, 21.515], [-15.908, 0.493, 21.515], [-17.166, -5.192, 21.515], [-15.279, 3.336, 21.515], [-13.457, 1.44, 21.515], [-18.988, -3.297, 21.515], [-23.262, -2.349, 21.515], [-14.086, -1.402, 21.515], [-18.359, -0.454, 21.515], [-19.617, -6.139, 21.515], [-17.73, 2.388, 21.515]]}, "structure_relaxed_by_DFT": {"cell_angstrom": [[-3.016, 6.632, 0.0], [-10.433, -6.632, 0.0], [0.0, 0.0, 27.015]], "elements": ["V", "V", "V", "V", "V", "V", "C", "C", "C", "C", "V", "V", "V", "V", "C", "C", "C", "C", "V", "V", "V", "V", "V", "V", "V", "V", "V", "V", "V", "V", "C", "C", "C", "C", "V", "V", "V", "V", "C", "C", "C", "C", "V", "V", "V", "V", "V", "V", "V", "V", "V", "V", "V", "V", "C", "C", "C", "C", "V", "V", "V", "V", "C", "C", "C", "C", "V", "V", "V", "V", "V", "V", "Al", "Al", "Al", "Al", "Al", "Al", "Al", "Ru", "Ru", "Ru", "Ru", "Ru", "Ru", "Ru", "Al", "Al", "Al", "Al", "Al", "Al", "Al", "Ru", "Ru", "Ru", "Ru", "Ru", "Ru", "Ru", "Al", "Al", "Al", "Al", "Al", "Al", "Al", "Ru", "Ru", "Ru", "Ru", "Ru", "Ru", "Ru", "Al", "Al", "Al", "Al", "Al", "Al", "Al", "Ru", "Ru", "Ru", "Ru", "Ru", "Ru", "Ru"], "positions_angstrom": [[-4.177, 0.775, 5.5], [-10.901, 0.775, 5.5], [-1.457, 0.414, 6.039], [-8.181, 0.414, 6.039], [-6.08, -1.429, 6.28], [-2.371, 5.203, 6.28], [-4.323, 5.074, 6.149], [-8.032, -1.559, 6.149], [-2.794, 1.931, 6.113], [-9.519, 1.931, 6.113], [-3.232, -1.666, 6.545], [-9.956, -1.666, 6.545], [-4.214, 3.2, 6.836], [-7.922, -3.432, 6.836], [-6.199, 3.021, 6.844], [-9.908, -3.612, 6.844], [-4.649, -0.273, 6.992], [-11.374, -0.273, 6.992], [-1.425, 2.971, 7.198], [-8.149, 2.971, 7.198], [-6.093, 1.109, 7.429], [-9.802, -5.524, 7.429], [-3.256, 0.838, 7.928], [-9.98, 0.838, 7.928], [-4.218, 5.711, 8.219], [-7.927, -0.921, 8.219], [-5.074, -1.198, 8.692], [-11.799, -1.198, 8.692], [-6.013, 3.531, 8.929], [-9.722, -3.101, 8.929], [-7.998, 3.458, 9.151], [-11.707, -3.174, 9.151], [-6.491, 0.142, 9.151], [-13.215, 0.142, 9.151], [-3.259, 3.301, 9.323], [-6.968, -3.331, 9.323], [-1.147, 1.536, 9.692], [-7.885, 1.526, 9.7], [-4.628, 4.687, 9.855], [-8.338, -1.95, 9.88], [-3.124, 1.381, 9.876], [-9.863, 1.38, 9.904], [-5.106, 1.276, 10.082], [-8.83, -5.33, 10.101], [-3.029, -0.6, 10.273], [-9.762, -0.604, 10.318], [-3.213, 5.763, 10.791], [-6.915, -0.859, 10.824], [-4.874, -2.606, 11.06], [-11.612, -2.648, 11.09], [-5.067, 3.695, 11.526], [-8.751, -2.924, 11.59], [-3.018, 1.808, 11.831], [-9.744, 1.825, 11.876], [-3.478, -1.51, 11.935], [-10.217, -1.516, 11.979], [-4.951, 1.749, 12.115], [-8.677, -4.856, 12.196], [-6.891, 1.612, 12.335], [-10.622, -5.048, 12.342], [-4.854, -0.17, 12.698], [-11.625, -0.172, 12.745], [-1.667, 2.922, 12.809], [-8.357, 2.952, 12.752], [-3.176, 6.32, 12.796], [-6.809, -0.291, 12.847], [-2.127, -0.426, 12.926], [-8.776, -0.448, 12.87], [-3.046, 4.355, 13.022], [-6.678, -2.296, 13.111], [-6.791, 3.992, 13.501], [-10.65, -2.556, 13.535], [-23.485, -3.935, 15.404], [-18.751, -1.741, 15.302], [-22.947, -0.825, 15.305], [-13.756, 0.05, 14.967], [-17.874, 1.025, 15.13], [-19.283, -4.589, 14.77], [-14.485, -2.828, 15.292], [-21.609, -5.576, 14.822], [-16.86, -3.888, 15.31], [-21.278, -2.727, 15.041], [-11.97, -1.731, 15.193], [-16.237, -0.918, 15.14], [-20.396, 0.168, 14.858], [-15.487, 2.07, 14.677], [-21.436, -4.211, 17.251], [-16.554, -2.316, 17.32], [-20.807, -1.348, 17.214], [-21.994, -7.002, 17.264], [-15.902, 0.55, 17.242], [-17.164, -5.228, 17.344], [-15.267, 3.328, 17.229], [-13.458, 1.38, 17.265], [-19.016, -3.305, 17.183], [-23.28, -2.318, 17.285], [-14.087, -1.344, 17.224], [-18.343, -0.386, 17.259], [-19.587, -6.049, 17.221], [-17.702, 2.406, 17.261], [-23.574, -3.746, 19.342], [-18.672, -1.851, 19.342], [-22.945, -0.904, 19.342], [-13.77, 0.044, 19.342], [-18.043, 0.992, 19.342], [-19.301, -4.693, 19.342], [-14.398, -2.798, 19.342], [-21.752, -5.641, 19.343], [-16.85, -3.746, 19.343], [-21.123, -2.798, 19.343], [-11.947, -1.851, 19.343], [-16.221, -0.904, 19.343], [-20.494, 0.044, 19.343], [-15.592, 1.939, 19.343], [-21.437, -4.22, 21.448], [-16.535, -2.325, 21.448], [-20.808, -1.377, 21.448], [-22.066, -7.062, 21.448], [-15.906, 0.518, 21.448], [-17.164, -5.167, 21.448], [-15.277, 3.36, 21.448], [-13.455, 1.465, 21.448], [-18.986, -3.272, 21.448], [-23.26, -2.325, 21.448], [-14.084, -1.377, 21.448], [-18.357, -0.43, 21.448], [-19.615, -6.115, 21.448], [-17.728, 2.413, 21.448]]}, "notes_on_the_results": {"warnings": ["By PET-MAD's energies of known phases, these two would react, by 0.06 eV an atom. This is their contact before any new phase has grown."]}, "run_times": ["search of a film's placings with PET-MAD (128 atoms): 107 s on 16 vCPUs (AMD EPYC).", "r²SCAN+rVV10 relaxation of a slab, 5 runs (56 to 128 atoms): 54 to 442 s each on 16 vCPUs (Intel Xeon)."]}